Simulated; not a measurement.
{"formula": "LuNiH4", "space_group": "Cmcm", "property": "relaxed structure and formation energy", "method": {"name": "r²SCAN", "program": "dft", "known_error": "On compounds other than oxides and halides in our tests, it missed measured formation enthalpies by 0.06 eV per atom and volumes by 1.6% on average. Its competing phases and elements may have used any of our builds. Put on one zero, their energies agreed within 0.13 meV per atom in nine of ten, but about one magnetic run in fifty ended in another state."}, "notes": ["A learned potential took the relaxation's first steps, and DFT finished it. No distortion of lower symmetry was looked for, except any that an order of spins or orbitals brings, so the crystal may be unstable against one.", "The hull is built from a list of measured and predicted phases of these elements, in the same method. Most of those were relaxed by a learned potential and then loosely by DFT, which in a few left the potential's cell as it was.", "In our tests the cohesive energies of 22 transition metals missed by 0.4 eV per atom on average, and a compound carries its elements' errors in proportion.", "The states at the Fermi level are averaged over about 0.1 eV.", "The formation energy leaves out zero-point energy, which matters with so much hydrogen.", "A label such as H1 counts that element's sites, in the structure's order.", "Our list of phases has no other structure of this formula, so none was compared."], "structure": {"cell": {"a": 3.527, "b": 11.294, "c": 4.615}, "sites": [["Lu", "4c", 0, 0.3658, 0.25], ["Ni", "4c", 0, 0.0961, 0.25], ["H", "4a", 0, 0, 0], ["H", "4c", 0, 0.5855, 0.25], ["H", "8f", 0, 0.1935, 0.506]], "relaxed_in": "r²SCAN", "before_relaxation": {"source": "a calculated one from the Alexandria database", "space_group": "P2_1/m", "cell": {"a": 3.572, "b": 4.62, "c": 5.908, "beta": 107.39}, "sites": [["Lu", "2e", 0.367, 0.25, 0.7343], ["Ni", "2e", 0.1027, 0.25, 0.1961], ["H", "2a", 0, 0, 0], ["H", "2e", 0.5857, 0.25, 0.1721], ["H", "4f", 0.1944, 0.5103, 0.3899]]}}, "values": {"formation_energy_eV_per_atom": -0.491, "energy_above_hull_meV_per_atom": 0, "cohesive_energy_eV_per_atom": 3.55, "band_gap_eV": 0.0, "states_at_fermi_level_per_eV_per_atom": 0.13, "unenhanced_sommerfeld_coefficient_mJ_per_K2_per_mol_of_atoms": 0.31, "density_g_per_cm3": 8.59, "volume_Å3_per_atom": 7.66, "magnetic_order": "none", "dimensions_of_bonding": 3, "is_polar": false, "nearest_neighbours_Å": {"Ni–H": 1.58, "Lu–H": 2.2}, "neighbours": {"Lu": "13 H at 2.20 to 2.60 Å, 7 Ni (4 at 2.94, 1 at 3.05 and 2 at 3.14 Å) and 2 Lu at 3.53 Å", "Ni": "6 H (2 at 1.58, 2 at 1.61 and 2 at 1.77 Å) and 7 Lu (4 at 2.94, 1 at 3.05 and 2 at 3.14 Å) [NiH₆ octahedron, uneven bonds, angles 86 to 94°]", "H1": "2 Ni at 1.58 Å (180° apart) and 4 Lu at 2.60 Å", "H2": "2 Ni at 1.77 Å (172° apart) and 3 Lu (2 at 2.37 and 1 at 2.48 Å)", "H3": "1 Ni at 1.61 Å and 3 Lu (2 at 2.20 and 1 at 2.28 Å)"}, "shortest_distances_of_other_pairs_Å": {"Ni–Ni": 3.17}, "lowest_mixture_of_other_formulas": [{"formula": "LuNi2H6", "space_group": "Fm-3m", "share_of_atoms": 0.5, "formation_energy_eV_per_atom": -0.371, "structure_is_from": "our own calculations"}, {"formula": "LuNiH3", "space_group": "Cmcm", "share_of_atoms": 0.278, "formation_energy_eV_per_atom": -0.549, "structure_is_from": "Alexandria"}, {"formula": "LuH3", "space_group": "P-3c1", "share_of_atoms": 0.222, "formation_energy_eV_per_atom": -0.685, "structure_is_from": "the Materials Project"}], "energy_above_that_mixture_meV_per_atom": -1}, "notes_on_the_results": {"notes": ["The crystal's relaxation began in space group P2_1/m with 12 atoms in the primitive cell, and ended within 0.03 Å of the higher symmetry of space group Cmcm.", "Through its 13 H, Lu shares faces with 4 Lu and 6 Ni, edges with 4 Lu and 1 Ni, and corners with 6 Lu. Through its 6 H, Ni shares faces with 6 Lu, an edge with 1 Lu, and corners with 4 Ni (Ni–H–Ni 172 to 180°).", "The formation energy is relative to hcp Lu (ferromagnetic in r²SCAN, unlike the real metal; the moments lower that metal by about 25 meV per Lu atom), ferromagnetic fcc Ni and H₂ molecules.", "The relaxed crystal is itself among the listed phases, one from Alexandria.", "No lower state came from starting with parallel or opposed spins."]}, "run_times": {"relaxation_and_ground_state": ["The learned potential PET-OMat, first guess at the structure, which DFT may not use (12 atoms): 14 s on 4 vCPUs (AMD EPYC).", "r²SCAN single point, 4 runs (12 atoms): from 13 s (360 k-points, light settings) to 18 s (108 k-points, spin-polarised) on 4 vCPUs (Intel Xeon), summing to 57 s.", "r²SCAN single point, 7 runs (spin-polarised, light settings): from 4 s (12 atoms, 360 k-points) to 21 s (24 atoms, 180 k-points) on 16 vCPUs, summing to 92 s.", "r²SCAN relaxation, 2 runs (12 atoms): 9 s (980 k-points, 5 steps) and 14 s (400 k-points, 7 steps) on 16 vCPUs.", "r²SCAN single point with band energies (12 atoms, 480 k-points, bands at 657 k-points): 16 s on 16 vCPUs (Intel Xeon).", "Together these used 40 vCPU-minutes."]}}